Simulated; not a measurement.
{"formula": "NpTaO4", "space_group": "P2/c", "property": "Bader charges", "method": {"name": "r²SCAN+U (U = 1 eV on Np), with Bader's analysis of the density", "program": "our DFT code", "known_error": "In our tests on over 100 crystals, our DFT code's and VASP's mean charges of an element differed by 0.01 e in the median, and by about 0.3 e at most, in perchlorates, where our DFT code's match a calculation with all the electrons."}, "notes": ["Sites are numbered by element in the order of the structure's list, and are given only where an element's atoms differ by 0.05 e or more.", "A Bader charge is not an oxidation state: in a salt it's usually smaller, and in an alloy it also counts how the atoms share the space.", "Our own script averages the atoms' charges, and gives any maximum of the density on a bond between two like atoms of a non-metal or metalloid to those atoms.", "The values leave out spin–orbit coupling.", "The remaining notes are on the crystal's structure and ground state.", "The ground state's moments on neptunium are the spins alone, without the orbital moments that spin–orbit coupling brings. The real moments on neptunium, and their order, may be quite different, or they may vanish.", "With spin–orbit coupling a gap in r²SCAN+U is usually too narrow, so it needn't be nearer the real one than the gap without.", "r²SCAN+U can choose the wrong magnetic order, or give one to a crystal that really has none."], "values": {"mean_charges_e": {"Np": 2.25, "Ta": 2.95, "O": -1.3}, "charges_of_unlike_sites_e": {"O1": -1.26, "O2": -1.34}, "mean_basin_volumes_Å3": {"Np": 17.7, "Ta": 9.6, "O": 13.3}}, "structure": {"cell": {"a": 5.273, "b": 5.636, "c": 5.459, "beta": 97.13}, "sites": [["Np", "2e", 0, 0.2293, 0.25], ["Ta", "2f", 0.5, 0.681, 0.25], ["O", "4g", 0.2571, 0.0962, 0.6149], ["O", "4g", 0.2784, 0.4358, 0.9962]], "relaxed_in": "r²SCAN+U (U = 1 eV on Np)", "starting_structure": "a calculated one from the Open Quantum Materials Database"}, "ground_state": {"method": "r²SCAN+U", "program": "our DFT code", "energy_above_hull_meV_per_atom": 0, "magnetic_order": "antiferromagnetic"}, "run_times": {"this_property": ["Our DFT code, r²SCAN+U single point with Bader charges (12 atoms, 224 k-points, spin-polarised): 25 s on 16 vCPUs (AMD EPYC)."]}}